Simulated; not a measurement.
{"material": "amorphous Ti₅₅La₂₁Hf₁₄Si₁₀ oxide", "family": "optical oxide films and glasses", "design": {"base": "Ti", "second": "La", "second_percent": 21, "third": "Hf", "third_percent": 14, "fourth": "Si", "fourth_percent": 10}, "nominal_atomic_percent": {"Hf": 4.84, "La": 7.25, "O": 65.46, "Si": 3.45, "Ti": 19.0}, "method": "The learned potential PET-MAD-S 1.6 cooled 6 melts of about 100 atoms (starting temperature 3000 to 3700 K) at 67 to 81 K/ps, with its pressure corrected to DFT's, to 45% of their starting temperature, and then to 300 K in a few ps. r²SCAN+rVV10 then relaxed each glass's atoms and volume at 0 K. Springs kept the hot anions from pairing. So fast a quench leaves more disorder than a real glass has, and the composition may really crystallise or unmix. VASP then calculated the cells in r²SCAN+rVV10 at one k-point, without spin. A cell counts as relaxed if no force is over 0.15 eV/Å. A learned potential proposes how the ions follow a strain or a field, and directions in which it slides are pinned. That can leave one cell's modulus a fifth too high. The moduli are Voigt's averages, an upper bound. Neighbours are counted within 1.32 times the cation's usual distance to its three nearest anions, and their means are over the cations. The mean bond length averages each kind of bond's median. The formation energy is from the elements' crystals and molecules, whose runs had their own cutoff and k-meshes, with no correction. The electrons' responses are plain r²SCAN's. The spectrum is of independent electrons on a finer mesh, with the empty bands raised by HSE06's shift. Tauc's line is fitted where α is 30,000 to 200,000 per cm, and no gap is given where it ends well below the cells' lowest transitions. The index is at 633 nm, from ε∞ in a finite field, with that spectrum's dispersion.", "check_against_measurements": {"summary": "Against measurements on dense films and bulk glasses of oxides and oxynitrides, this method's mean error, and its root-mean-square error in a change, were: density 1% low and 5% (45 cases); Young's modulus 18% low and 21% (29 cases); index 1% high and 3% (34 cases); dielectric constant κ 3% low and 37% (76 cases); Tauc gap 13% low and 23% (31 cases, and 1 with no value). Over amorphous materials of all sorts, they were 1% high and 2% for 50 bond lengths, and 1% high and 13% for 53 coordination numbers. No formation energy or thermal conductivity was compared.", "properties": {"density": {"bar": "met", "least_change_taken_as_resolved": "12%"}, "Young's modulus": {"bar": "missed, with an error in a change of 21% (23% among films), against a bar of 11% and 64% for predicting no change", "least_change_taken_as_resolved": "26%"}, "refractive index": {"bar": "missed, with an error in a change of 4.1% among films, against a bar of 3.5% and 19% for predicting no change", "least_change_taken_as_resolved": "7%"}, "dielectric constant κ": {"bar": "missed, with an error in a change of 37% (45% among films), against a bar of 15% and 90% for predicting no change", "least_change_taken_as_resolved": "57%"}, "Tauc gap": {"bar": "missed, with an error in a change of 23%, against a bar of 9% and 39% for predicting no change", "least_change_taken_as_resolved": "26%"}, "mean bond length": {"bar": "missed, with an error in a change of 2.7% among films, against a bar of 2% and 22% for predicting no change", "least_change_taken_as_resolved": "4%"}, "mean coordination number": {"bar": "missed, with an error in a change of 13% (15% among films), against a bar of 10% and 69% for predicting no change", "least_change_taken_as_resolved": "17%"}}}, "density_g_per_cm3": {"mean": 5.151, "standard_error": 0.064, "cells": 6}, "youngs_modulus_gpa": {"mean": 108.118, "standard_error": 6.335, "cells": 6}, "refractive_index": {"mean": 2.161, "standard_error": 0.019, "cells": 4}, "static_dielectric_constant": {"mean": 23.02, "standard_error": 1.679, "cells": 4}, "tauc_gap_ev": {"mean": 4.399, "standard_error": 0.035, "cells": 4}, "mean_coordination": {"mean": 5.899, "standard_error": 0.085, "cells": 6}, "mean_bond_length_angstrom": {"mean": 2.106, "standard_error": 0.014, "cells": 6}, "formation_energy_ev_per_atom": {"mean": -3.472, "standard_error": 0.01, "cells": 6}, "reuss_lower_bound_on_youngs_modulus_gpa": 98.773, "neighbours": {"Hf": {"O": {"number": 6.103, "median_distance_angstrom": 2.085}}, "La": {"O": {"number": 8.159, "median_distance_angstrom": 2.54}}, "O": {"Hf": {"number": 0.449, "median_distance_angstrom": 2.085}, "La": {"number": 0.911, "median_distance_angstrom": 2.54}, "Si": {"number": 0.216, "median_distance_angstrom": 1.632}, "Ti": {"number": 1.538, "median_distance_angstrom": 1.921}}, "Si": {"O": {"number": 4.048, "median_distance_angstrom": 1.632}}, "Ti": {"O": {"number": 5.316, "median_distance_angstrom": 1.921}}}, "spectrum": {"note": "Near and below the gap it includes the defect states that so fast a quench leaves.", "photon_energy_ev": [3.4, 3.9, 4.4, 4.9, 5.4, 5.9, 6.4, 6.9, 7.4], "epsilon_2": [0.0, 0.0, 0.039, 0.762, 2.843, 4.331, 4.631, 4.446, 4.58]}, "notes_on_the_results": {"remarks": ["HSE06's highest filled and lowest empty levels at Γ, which may be a defect's, lie 4.30, 4.25, 4.49, 4.21 eV apart in the cells. It puts the six levels on each side of the gap 1.21 eV further apart, on average, than r²SCAN does.", "Tauc's line is fitted to the cells' mean r²SCAN spectrum of independent electrons, raised by that much, where α is 30,000 to 200,000 cm⁻¹. α first reaches 10,000 cm⁻¹ at 4.55 eV and 100,000 cm⁻¹ at 5.00 eV.", "The cells' own indices are 2.209, 2.173, 2.131, 2.132, and those cells' mean density is 5.170 g/cm³."]}, "run_times": ["melt and quench on the learned potential PET-MAD-S 1.6 (with VASP's single points, to correct its pressure), 6 runs (99 to 101 atoms): 4,674 to 10,181 s each on 4 vCPUs (AMD EPYC, Intel Xeon).", "r²SCAN+rVV10 relaxation in VASP, 6 runs (99 to 101 atoms): 490 to 1,591 s each on 16 vCPUs (AMD EPYC, Intel Xeon).", "r²SCAN response to a field in VASP, 4 runs (99 to 101 atoms): 1,592 to 3,522 s each on 16 vCPUs (AMD EPYC, Intel Xeon).", "r²SCAN+rVV10 force constants in VASP, 4 runs (99 to 101 atoms): 937 to 5,832 s each on 16 vCPUs (AMD EPYC, Intel Xeon).", "r²SCAN+rVV10 elastic constants in VASP, 6 runs (99 to 101 atoms): 1,558 to 4,914 s each on 16 vCPUs (AMD EPYC).", "HSE06 levels in VASP, 4 runs (99 to 101 atoms): 293 to 477 s each on 16 vCPUs (AMD EPYC, Intel Xeon).", "r²SCAN optical spectrum in VASP, 4 runs (99 to 101 atoms): 846 to 1,413 s each on 16 vCPUs (AMD EPYC, Intel Xeon)."]}